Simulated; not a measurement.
{"formula": "BaS", "space_group": "Pm-3m", "property": "band gap under pressure", "method": {"name": "r²SCAN+rVV10, from cells of slightly less and more volume with the shape and atoms relaxed, at 0 K", "program": "dft", "known_error": "In our tests of r²SCAN on nine mostly stiff crystals without moments, the gap's dE/d ln V was on average 1.0 eV from the measured one and its dE/dP 7 meV per GPa, though a soft crystal's error per GPa can be many times that."}, "notes": ["The remaining notes are on the crystal's structure and ground state.", "The gap in r²SCAN+rVV10 is typically 20 to 30% too narrow, by our tests."], "values": {"gap_slope_with_pressure_meV_per_GPa": -24.4, "gap_slope_with_log_volume_eV": 1.27, "least_direct_gap_slope_with_log_volume_eV": 2.04, "hydrostatic_bulk_modulus_GPa": 52.1}, "measured": ["Measured: bulk modulus 21.4 GPa (8-coordinate, high-pressure phase)."], "structure": {"cell": {"a": 3.811}, "sites": [["Ba", "1a", 0, 0, 0], ["S", "1b", 0.5, 0.5, 0.5]], "relaxed_in": "r²SCAN+rVV10", "starting_structure": "a calculated one from the Materials Cloud three-dimensional crystals database, as copied in the data set Massive Atomic Diversity"}, "ground_state": {"method": "r²SCAN+rVV10", "program": "dft", "energy_above_hull_meV_per_atom": 158, "band_gap_eV": 1.87, "magnetic_order": "none"}, "notes_on_the_results": {"notes": ["With 2% less and more volume (steps of 0.02 in ln V), and the shape and atoms relaxed, the pressure changes by +1.09 and −1.00 GPa, which is a bulk modulus of 52.1 GPa.", "The r²SCAN+rVV10 gap changes by −26 meV when squeezed and by +25 meV when stretched, so dE/d ln V is 1.27 eV and dE/dP is −24.4 meV per GPa.", "The least direct gap changes by −42 meV when squeezed and by +39 meV when stretched, so its dE/d ln V is 2.04 eV and its dE/dP is −39.2 meV per GPa.", "The remaining notes are on the crystal's structure and ground state.", "The crystal lies 158 meV per atom above another structure of this formula, a measured one (COD 9008600) in space group Fm-3m."]}, "run_times": {"this_property": ["r²SCAN+rVV10 relaxation in a fixed cell, 3 runs (2 atoms, 686 k-points, 1 step): 6 to 7 s each on 4 vCPUs (AMD EPYC), summing to 20 s.", "r²SCAN+rVV10 single point with band energies, 3 runs (2 atoms, 256 k-points, bands at 36 k-points): 5 to 6 s each on 4 vCPUs (AMD EPYC), summing to 16 s.", "Together these used 2.4 vCPU-minutes."]}}